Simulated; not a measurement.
{"formula": "La6AsP2S3", "space_group": "C2/m", "property": "electric field gradients and quadrupole couplings", "method": {"name": "r²SCAN+rVV10", "program": "dft", "known_error": "In our tests on 74 crystals, 83 quadrupole couplings of various elements lay typically 10% from the measured ones, and within 25% four times in five, though small ones can be far off."}, "notes": ["The gradients are for atoms at rest. Vzz is the tensor's principal value of largest size. A coupling is the size of eQVzz/h, for the isotope's tabulated quadrupole moment Q (Stone, IAEA, INDC(NDS)-0833, 2021). A site's number counts its element's sites in the structure's order."], "caution": "Some of these results are doubtful; see the notes after them.", "structure": {"cell": {"a": 18.416, "b": 4.235, "c": 8.451, "beta": 102.91}, "sites": [["La", "4i", 0.1678, 0, 0.0881], ["La", "4i", 0.1681, 0, 0.5806], ["La", "4i", 0.4984, 0, 0.7469], ["As", "2a", 0, 0, 0], ["P", "4i", 0.3331, 0, 0.6664], ["S", "2c", 0, 0, 0.5], ["S", "4i", 0.334, 0, 0.1667]], "relaxed_in": "r²SCAN+rVV10", "starting_structure": "a calculated one from the Alexandria database"}, "values": {"sites": {"La1": {"Vzz_1e21_V_per_m2": 0.78, "asymmetry": 0.31, "isotope": "139La", "quadrupole_coupling_size_MHz": 3.87, "highest_NQR_line_MHz": 0.821}, "La2": {"Vzz_1e21_V_per_m2": 0.77, "asymmetry": 0.17, "isotope": "139La", "quadrupole_coupling_size_MHz": 3.81, "highest_NQR_line_MHz": 0.815}, "La3": {"Vzz_1e21_V_per_m2": 0.79, "asymmetry": 0.26, "isotope": "139La", "quadrupole_coupling_size_MHz": 3.91, "highest_NQR_line_MHz": 0.833}, "As": {"Vzz_1e21_V_per_m2": 1.2, "asymmetry": 0.05, "Vzz_axis": "at 58° to its shortest bond (to La)", "isotope": "75As", "quadrupole_coupling_size_MHz": 8.99, "highest_NQR_line_MHz": 4.5}, "P": {"Vzz_1e21_V_per_m2": 0.49, "asymmetry": 0.03}, "S1": {"Vzz_1e21_V_per_m2": -0.74, "asymmetry": 0.59, "isotope": "33S", "quadrupole_coupling_size_MHz": 1.25, "highest_NQR_line_MHz": 0.659}, "S2": {"Vzz_1e21_V_per_m2": -0.74, "asymmetry": 0.09, "isotope": "33S", "quadrupole_coupling_size_MHz": 1.24, "highest_NQR_line_MHz": 0.62}}}, "ground_state": {"method": "r²SCAN+rVV10", "program": "dft", "energy_above_hull_meV_per_atom": 2, "magnetic_order": "none"}, "notes_on_the_results": {"notes": ["At As, a coarser mesh of k-points changes the gradient by 7%.", "By Löwdin's projections, As's p orbital along the axis of Vzz holds 1.31 electrons, and the two across it 1.31 each on average. These counts move charge from anions to cations, so they compare only between sites with like neighbours, and to about 0.03 electron. In our tests an imbalance of under 0.2 electron followed the gradient poorly.", "At La1, La2, La3, P, S1 and S2, a coarser mesh of k-points may change the gradient by up to a quarter, or by 0.04 × 10²¹ V/m² where it is small."]}, "run_times": {"this_property": ["r²SCAN+rVV10 single point with electric field gradients, 2 runs (12 atoms): 15 s (288 k-points) and 27 s (648 k-points) on 16 vCPUs (AMD EPYC).", "r²SCAN+rVV10 single point (12 atoms, 288 k-points): 22 s on 16 vCPUs (AMD EPYC).", "Together these used 17 vCPU-minutes."]}}